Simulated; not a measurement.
{"formula": "Mg2CdO3", "space_group": "P-3m1", "property": "electronic permittivity and Born charges", "method": {"name": "HSE06 perturbation theory, with the ions held, on the structure from r²SCAN", "program": "dft", "known_error": "In our tests of HSE06 on 19 crystals without moments, the electronic permittivity was typically 2% from the measured one, and at worst 35% too low."}, "notes": ["The indices and the reflectance, at normal incidence, hold well below the gap and above the vibrations, and the polarisability is by Clausius and Mossotti's relation. A single permittivity is a mean over directions, and the single index and the reflectance follow from the mean electronic permittivity. The principal indices are listed lowest first, and the birefringence is their spread.", "Tensors have x along a and y in the plane of a and b, and a Born tensor is that of the atom at its site's listed position, with a row for each direction of the field. An element's sites are numbered in the structure's order.", "The structure's stability wasn't tested in HSE06.", "The remaining notes are on the crystal's structure and ground state.", "The gap in r²SCAN is typically 20 to 30% too narrow, by our tests."], "structure": {"cell": {"a": 3.08, "c": 7.702}, "sites": [["Mg", "2d", "1/3", "2/3", 0.344], ["Cd", "1a", 0, 0, 0], ["O", "1b", 0, 0, 0.5], ["O", "2d", "1/3", "2/3", 0.8055]], "relaxed_in": "r²SCAN", "starting_structure": "a calculated one from the Open Quantum Materials Database"}, "values": {"electronic_permittivity": 3.64, "refractive_index": 1.91, "principal_refractive_indices": [1.903, 1.903, 1.92], "birefringence": 0.017, "reflectance_below_the_gap": 0.098, "electronic_polarisability_Å3_per_formula_unit": 7.08, "electronic_permittivity_tensor": [[3.62, 0, 0], [0, 3.62, 0], [0, 0, 3.69]], "born_charges_e": [{"site": "Mg", "mean": 2.15, "tensor": [[2.06, 0, 0], [0, 2.06, 0], [0, 0, 2.33]]}, {"site": "Cd", "mean": 2.2, "tensor": [[2.35, 0, 0], [0, 2.35, 0], [0, 0, 1.9]]}, {"site": "O1", "mean": -2.17, "tensor": [[-2.06, 0, 0], [0, -2.06, 0], [0, 0, -2.39]]}, {"site": "O2", "mean": -2.16, "tensor": [[-2.2, 0, 0], [0, -2.2, 0], [0, 0, -2.09]]}]}, "ground_state": {"method": "r²SCAN", "program": "dft", "energy_above_hull_meV_per_atom": 53, "magnetic_order": "none"}, "run_times": {"this_property": ["HSE06 single point (6 atoms, 72 k-points): 6 s on 16 vCPUs (AMD EPYC).", "HSE06 DFPT permittivity and Born charges with their ground state (6 atoms, 72 k-points): 68 s on 16 vCPUs (AMD EPYC).", "HSE06 DFPT permittivity and Born charges with their ground state (6 atoms, 243 k-points, 400-point k-mesh for the field's response in a reduced basis, 784-point k-mesh for the sum of the electric susceptibility, 4×4×4 k-mesh for the exact exchange in that response): 4.2 min on 32 vCPUs (AMD EPYC).", "Together these used 2.5 vCPU-hours."]}}